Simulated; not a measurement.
{"formula": "MnNi2", "space_group": "Cmcm", "property": "orbital make-up of the electronic states", "method": {"name": "r²SCAN, with Löwdin's projections of the states", "program": "our DFT code", "known_error": "In our tests on 61 crystals, our DFT code and VASP agreed within 0.05 eV on a centre and 1 point on a share nine times in ten, but another choice of orbitals often changes a share by 10 to 60% of itself, and typically moves a centre by 0.1 eV, or by 0.3 for an early metal's d and 0.7 for a metal's p."}, "notes": ["Our DFT code projects the states on free atoms' orbitals, made orthogonal by Löwdin's method, and our own script averages over energy, so counts and shares are approximate.", "A shell's centre is the mean energy of the middle 80% of its filled states, over all its element's atoms, and its marks are the means around their 10% and 90% points. Its count includes its share of the bonds, so a formally empty shell has one too.", "Energies are from the Fermi level, and states are counted down to −12 eV. A shell may have gaps between its marks, so its centre is a mean and needn't be a level. Weight in a distant band can pull a mark far out, and the centre too.", "Densities of states are of both spins, and are converged to about 5%, except beside narrow peaks and in dips. Those at the Fermi level are averaged over about 0.1 eV, so beside a steep edge they take in its tail.", "The rest of the states lies in shells that aren't named, such as most elements' outer s, or in no orbital, as between the atoms. Most metals' empty p shells aren't projected on, so their neighbours' counts and shares take in part of that weight.", "The remaining notes are on the crystal's structure and ground state.", "r²SCAN can give a metal moments that are too large, or that the real one lacks, and can choose the wrong order.", "r²SCAN's large moments on Mn made several metals' volumes over 5% too large in our tests."], "caution": "The crystal's structure or ground state is in some doubt; see the notes after the results.", "values": {"filled_shells": {"Mn 3d": {"electrons_per_atom": 5.7, "centre_eV": -2.57, "lower_mark_eV": -4.6, "upper_mark_eV": -0.8}, "Ni 3d": {"electrons_per_atom": 8.8, "centre_eV": -2.12, "lower_mark_eV": -4.0, "upper_mark_eV": -0.7}}, "states_at_the_fermi_level_per_eV_per_atom": 0.55, "mean_states_per_eV_per_atom_in_ranges_from_the_fermi_level": {"−1.5 to 0 eV": 1.77, "−0.3 to 0 eV": 0.58, "0 to 0.3 eV": 0.55, "0 to 1.5 eV": 0.53}, "shares_at_the_fermi_level_percent": {"Ni 3d": 62, "Mn 3d": 18, "the rest": 20}, "states_at_the_fermi_level_per_eV_per_atom_of_its_element": {"Mn 3d": 0.3, "Ni 3d": 0.52}}, "structure": {"cell": {"a": 3.435, "b": 10.926, "c": 3.699}, "sites": [["Mn", "4c", 0, 0.09, 0.25], ["Ni", "4c", 0, 0.4132, 0.25], ["Ni", "4c", 0, 0.7517, 0.25]], "relaxed_in": "r²SCAN", "starting_structure": "a calculated one from the Alexandria database"}, "ground_state": {"method": "r²SCAN", "program": "our DFT code", "energy_above_hull_meV_per_atom": 69, "magnetic_order": "ferromagnetic"}, "notes_on_the_results": {"notes": ["Within 1.5 eV of the Fermi level the density of states, per eV and atom and averaged over about 0.1 eV, is highest (2.69) at −0.90 eV. Within 1.5 eV of the Fermi level it is lowest (0.38) at +0.85 eV.", "The remaining notes are on the crystal's structure and ground state.", "Another structure of this formula, one built by analogy with a form of MnPd₂, in space group Pnma, lies 12 meV per atom below the crystal."]}, "run_times": {"this_property": ["Our DFT code, r²SCAN single point with density of states (6 atoms, 1,210 k-points, 7,200-point k-mesh for the density of states, spin-polarised): 58 s on 16 vCPUs (AMD EPYC)."]}}